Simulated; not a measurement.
{"formula": "K4VF6", "space_group": "R-3c", "property": "magnetic ordering temperature, exchange couplings and magnons", "method": {"name": "r²SCAN+U (U = 1 eV on V) fit to collinear orders' energies, with a classical Monte Carlo", "program": "The DFT code and UppASD 6.0.2", "known_error": "On oxides and fluorides with a U it was mostly too low, and came within a quarter of the measured ordering temperature for 7 of 9 in our first test but only 1 of 11 in a second, where it gave 0.1 to 2 times the measured one, and it was far too high for a ferromagnetic iodide."}, "notes": ["These values belong to the calculated collinear order, which may well not be the real one, and another order would have others.", "The couplings are from the energies of collinear orders, with the relaxed crystal held. 10 runs were made, in cells of up to 44 atoms. The k-meshes have 16 to 32 points.", "The model leaves out anisotropy, which can hold a collinear order against a small gain.", "The Curie–Weiss temperature is much rougher than an ordering temperature, and can have the wrong sign where couplings compete.", "A coupling's neighbours are the number of such pairs that an atom of its first site has, on average.", "With the same couplings, quantum spins S would have mean-field and Curie–Weiss temperatures (S + 1)/S times as large as these classical ones.", "With a U the couplings and magnons may still be too strong. Classical spins order too low, which can hide that in the temperature.", "The remaining notes are on the crystal's structure and ground state.", "In our tests on five chlorides and bromides, the gap in r²SCAN with a U was up to 1.5 eV too narrow. We have tested no fluoride, whose gap may be several eV too narrow.", "r²SCAN+U can choose the wrong magnetic order, or give one to a crystal that really has none."], "caution": "Some of these results are doubtful; see the notes after them.", "structure": {"cell": {"a": 10.059, "c": 12.583}, "sites": [["K", "6a", 0, 0, 0.25], ["K", "18e", 0.3649, 0, 0.25], ["V", "6b", 0, 0, 0], ["F", "36f", 0.0243, 0.1804, 0.4032]], "relaxed_in": "r²SCAN+U (U = 1 eV on V)", "starting_structure": "a calculated one from the Alexandria database"}, "values": {"neel_temperature_K": null, "mean_field_temperature_K": null, "curie_weiss_temperature_K": -1.2, "model_keeps_the_order": false, "magnon_bandwidth_meV": null, "mean_spins_with_what_they_induce_μB": {"V": 3.0}, "chief_couplings": [{"pair": "V–V", "distance_Å": 6.17, "neighbours": 6, "spins": "opposed", "J_meV": 0.0}, {"pair": "V–V", "distance_Å": 6.29, "neighbours": 2, "spins": "opposed", "J_meV": -0.16}, {"pair": "V–V", "distance_Å": 7.16, "neighbours": 6, "spins": "parallel", "J_meV": 0.0}]}, "ground_state": {"method": "r²SCAN+U", "program": "dft", "energy_above_hull_meV_per_atom": 6, "magnetic_order": "antiferromagnetic", "kind_of_order_is_decided_in_this_method": false}, "notes_on_the_results": {"notes": ["They are fitted to E = −Σ J e·e over pairs of unit vectors, so a positive J favours parallel spins. There are 3 couplings, out to 7.2 Å, which take in those of longer bonds. The fit misses the energies by 0.00 meV per spin, where those energies span 0.32 meV per spin.", "All of one atom's couplings add up to: V +0.28 meV. In such a sum each counts as positive where it favours this order. In the model, parallel spins lie 0.29 meV per spin above this order, with the structure held.", "Cooled in UppASD, the model ends in a spiral or canted state, 0.03 meV per spin below this order. That gain is 17.6% of the cooled state's energy. In that state the V–V pairs at 6.17 Å that are opposed in this order have a mean cosine of +0.50, and the V–V pairs at 7.16 Å that are parallel in this order have a mean cosine of −0.50.", "In a classical Monte Carlo (UppASD) the cooled state orders at 0.36 K, against 1.3 K in mean field. Since that state isn't the collinear order that was calculated, neither of its temperatures is given as a value.", "The remaining notes are on the crystal's structure and ground state.", "The magnetic order is undecided, since the lowest states are too close to rank with confidence.", "The gap depends on the order: in r²SCAN+U and on the same k-points, another state, with a net moment of 3.0 μB per formula unit, has a gap that is 0.07 eV narrower."]}, "run_times": {"this_property": ["r²SCAN+U single point, 2 runs (22 atoms, 32 k-points, spin-polarised): 27 to 38 s each on 4 vCPUs (Intel Xeon).", "r²SCAN+U single point, 8 runs (44 atoms, 16 k-points, spin-polarised): 13 to 34 s each on 16 vCPUs (Intel Xeon), summing to 3.0 min.", "UppASD, classical Heisenberg Monte Carlo temperature scan with the model's ground state (2 spins and 14 couplings per cell, supercells of some thousands of spins): 21 s on 16 vCPUs (AMD EPYC).", "Together these used 58 vCPU-minutes."]}}